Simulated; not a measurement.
{"formula": "CoPdCl4", "space_group": "C2/c", "property": "magnetic ground state among collinear orders", "method": {"name": "r²SCAN+U+rVV10 (U = 2.3 eV on Co)", "program": "dft", "known_error": "On oxides and halides with a U in our tests, it told rightly whether a magnet has a net moment or is an antiferromagnet in 158 of 184, missed measured ordered moments by 0.3 μB on average, and gave an order to 10 of 11 that really have none. Its competing phases and elements may have used any of our builds. Put on one zero, their energies agreed within 0.13 meV per atom in nine of ten, but about one magnetic run in fifty ended in another state."}, "notes": ["The moments are spins alone, and a site's is that within a sphere whose radius is about 0.4 of its atom's shortest bond.", "A label such as Cl1 counts that element's sites, in the structure's order.", "In our tests on five chlorides and bromides, the gap in r²SCAN with a U was up to 1.5 eV too narrow."], "caution": "Some of these results are doubtful; see the notes after them.", "values": {"magnetic_order": "antiferromagnetic", "kind_of_order_is_decided_in_this_method": true, "net_moment_μB_per_formula_unit": 0.0, "site_moments_μB": {"Co": [2.65, -2.65], "Cl1": [0.06, -0.06], "Cl2": [0.04, -0.04]}, "list_of_orders": [{"order": "the ground state's order (spins opposed in none of the Co–Co pairs at 3.74 Å and half at 6.11 Å)", "energy_meV_per_magnetic_atom": -2.0}, {"order": "spins opposed in half of the Co–Co pairs at 3.74 Å and none at 6.11 Å", "energy_meV_per_magnetic_atom": -0.9}, {"order": "spins opposed in half of the Co–Co pairs at 3.74 Å and all at 6.11 Å", "energy_meV_per_magnetic_atom": -0.8}, {"order": "spins opposed in none of the Co–Co pairs at 3.74 Å and all at 6.11 Å", "energy_meV_per_magnetic_atom": -0.1}, {"order": "parallel spins", "energy_meV_per_magnetic_atom": 0}, {"order": "spins opposed in all of the Co–Co pairs at 3.74 Å and half at 6.11 Å", "energy_meV_per_magnetic_atom": 0.1}]}, "structure": {"cell": {"a": 6.758, "b": 13.591, "c": 6.617, "beta": 118.3}, "sites": [["Co", "4e", 0, 0.0641, 0.25], ["Pd", "4e", 0, 0.5592, 0.25], ["Cl", "8f", 0.229, 0.0609, 0.6871], ["Cl", "8f", 0.2456, 0.1787, 0.2182]], "relaxed_in": "r²SCAN+U+rVV10 (U = 2.3 eV on Co)", "starting_structure": "a calculated one from the Alexandria database"}, "ground_state": {"method": "r²SCAN+U+rVV10", "program": "dft", "energy_above_hull_meV_per_atom": 49}, "notes_on_the_results": {"notes": ["By their coarse meshes of k-points, the list's energies can be several meV off.", "Spins are parallel out to 3.74 Å, and opposed in half of the Co–Co pairs at 6.11 Å and in all at 6.20 Å.", "This is the lowest state found from 15 collinear starts. The list's distances and energies, per Co, are from rougher runs with fewer k-points, on the structure relaxed from parallel spins. With the full k-points, and relaxed only where that promised a gain, this state lies 2.0 meV per Co below parallel spins. Relaxing this order promised next to no gain, so its structure is the one to which the parallel start relaxed. The list leaves out further states, from +1.0 up.", "The electrons with a U may settle in several states, and this is the lowest that a search found in this cell."]}}